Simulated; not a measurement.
{"fragment": "CH3OH", "formula": "CH4O", "covered_by": "O*, 10 in the cell, or 9.8 a nm²", "face": "Ru(0001)", "about": "Part of a network of reactions for the thermal atomic layer deposition of Ru on itself. The slab was cut from the crystal at rev-vdW-DF2's lattice (a = 2.711, c = 4.276 Å), and is 6.4 Å thick, with its lowest 50% of atoms held. In rev-vdW-DF2's tests of this slab with Cl, CO and an adatom, a finer k-mesh than the energies' moved an energy of adsorption by up to 0.01 eV (0.5%), a wider cell (where the site was the same) by 0.01 eV (0.6%), and more held layers by 0.07 eV (3.3%), where the percentages are of those energies' mean size.", "method": "Plane-wave PAW DFT in our DFT code. rev-vdW-DF2 made the structures and vibrations, from starts that learned potentials proposed, and r²SCAN+rVV10, optB88-vdW and RPBE are single points on those structures. optB88-vdW is close kin to rev-vdW-DF2, so their agreement shows little. RPBE has no dispersion, so it binds large fragments too weakly, to the slab and to each other. A star marks what is adsorbed. Energies are electronic, with no zero-point energy unless they say so. PET-MAD ran with D3 dispersion. The slab is Ru64, with its lowest 32 atoms held, in a cell of 1.02 nm² by 25 Å, with a dipole correction. Its k-mesh is 2×2 shifted for structures and 3×3 shifted for energies, which are extrapolated from a Gaussian smearing of 0.2 eV. Each energy had a search for lower electronic states. rev-vdW-DF2's also tested for a magnet, and the other methods have spin only where it found one. In a bond or a structure the slab's atoms are marked (s) and the layer's (l), and z is from the slab's highest atom under the layer alone. Atoms count as bonded within 1.22 times the sum of their covalent radii plus 0.1 Å, and hollows of different stacking aren't told apart. Wavenumbers are with the slab held still, so by the reduced mass the stretch of a bond to one of its atoms is too low, by up to about half where that atom is much the lighter. The layer is held still too, so the stretch of a heavy atom's bond to one of its light atoms can be several times too low. The layer's copies are spectators, and whatever the equation names is added to them. Every structure has that same count, which stay whole on the slab but are arranged anew, and its energy is taken against the layer alone, as its own search arranged it, which needn't be the lowest way. What is added can squeeze the spectators into the rest of a small cell, which can cost more than on a wide face at this coverage. Only a metal atom that is added, bare or in a complex, may bond to spectators, and not if one of its ligands is their like. Any other bond to one counts as another species, and so as another step. Whether such a layer would form, or last at a process's temperature, isn't tested here.", "the_layer_alone_in_rev-vdW-DF2": {"copies_by_their_bonds": {"O to 3 Ru": 10}}, "known_errors": ["Against 9 binding energies of H, O and small molecules on Ru, Rh and Ir, derived from measurements, the mean absolute error was 0.33 eV (29% of the mean size) in rev-vdW-DF2, 0.49 (43%) in r²SCAN+rVV10, 0.33 (29%) in optB88-vdW and 0.29 (25%) in RPBE. In rev-vdW-DF2, all of them were too strong. RPBE's error is mostly that of NH₃ and two alkanes, which it binds too weakly or not at all. In rev-vdW-DF2, 7 differences between them of over 0.2 eV (0.61 on average) were 25% off, and 100% had the right sign. So rev-vdW-DF2 missed our pass mark (0.2 eV and 25%, with differences under 50% off and 85% right in sign). Trends between faces are barely tested. No measured case had a halogen, a precursor or a large ligand, or was on Mo or a compound.", "That check is of clean faces. Among spectators only two values were checked, water's binding among O on Ru and CO's barrier to burning among O on Rh (with 0.44 of a layer, against the measured 0.5), and the mean absolute error was 0.18 eV (20% of the mean size) in rev-vdW-DF2, 0.33 (37%) in r²SCAN+rVV10, 0.18 (21%) in optB88-vdW and 0.27 (30%) in RPBE. These are too few for a pass.", "A lower arrangement may exist. A fragment that is no step's reactant has seldom had such a start.", "Of 161 random states and tops on covered faces, a search twice as long from another seed found one lower by over 0.1 eV for 29 (18%), by 1.12 eV at most, and only a higher one for 25. It found one for 1 of the 2 that had none.", "In 14 random cases with no spin in the narrower cells, VASP's r²SCAN+rVV10 gave the saddles' heights over their two ends within 0.008 eV of this program's on average (1.0% of their mean size), and 0.04 eV at worst."], "search": "The learned potential PET-MAD relaxed 72 starts, and then 64 changes to the lowest. Another learned potential relaxed the lowest again. DFT relaxed 3 of the proposed structures.", "reaction": "CH3OH(g) → CH3OH*", "its_energy_eV": {"covered": {"rev-vdW-DF2": -1.18, "r²SCAN+rVV10": -1.43, "optB88-vdW": -1.23, "RPBE": -0.33, "range": "1.10 eV, 106% of their mean size (0.25 eV without RPBE)", "signs": "agree"}, "clean": {"rev-vdW-DF2": -0.76, "r²SCAN+rVV10": -0.92, "optB88-vdW": -0.78, "RPBE": -0.12}}, "rise_from_the_clean_face_eV": {"rev-vdW-DF2": -0.42, "r²SCAN+rVV10": -0.52, "optB88-vdW": -0.45, "RPBE": -0.21, "range": "0.31 eV, 78% of their mean size (0.10 eV without RPBE)", "signs": "agree"}, "in_rev-vdW-DF2": {"bonded": "O to 1 Ru", "bonded_on_the_clean_face": "O to 1 Ru", "bonds_to_the_slab_Å": {"O5–Ru(s)": [2.2]}, "own_bonds_Å": {"C1–H2": 1.1, "C1–H3": 1.09, "C1–H4": 1.1, "C1–O5": 1.46, "O5–H6": 0.98}, "bader_charge_e": 0.12, "bader_charges_e": {"C1": 0.42, "H2": 0.05, "H3": 0.07, "H4": 0.04, "O5": -1.06, "H6": 0.6}, "work_function_eV": {"the_layer_alone": 6.38, "with_it": 5.49}, "wavenumbers_cm-1": "88 109 142 183 204 301 605 950 1089 1132 1339 1417 1439 1448 2956 3034 3076 3441", "to_the_nearest_spectators_Å": ["H6–O(l) 2.03", "H3–O(l) 2.41", "H2–O(l) 2.68"], "structure_Å": "C1 0.00 0.00 3.06; H2 -1.07 -0.20 2.92; H3 0.21 1.06 2.92; H4 0.33 -0.32 4.05; O5 0.79 -0.72 2.07; H6 0.72 -1.69 2.23; Ru(s) 0.73 -0.44 -0.12; O(l) 0.74 -3.52 1.36; O(l) 0.78 2.61 1.15; O(l) -1.86 -2.06 1.16"}, "run_times": ["a search for a fragment's layers with the learned potential PET-MAD (82 atoms): 707 s on 16 vCPUs (AMD EPYC).", "anneals by molecular dynamics, and relaxations with a learned potential, and not DFT (74 atoms): 107 s on one shared H100.", "relaxations with a learned potential, and not DFT, 2 runs (74 to 80 atoms): 1 s each on one shared H100.", "rev-vdW-DF2 relaxation of a slab in our DFT code, 7 runs (74 to 80 atoms): 36 to 528 s each on 16 vCPUs (AMD EPYC, Intel Xeon).", "rev-vdW-DF2 single point on a slab in our DFT code, with a search for lower electronic states, 4 runs (74 to 80 atoms): 19 to 347 s each on 16 vCPUs (AMD EPYC).", "a search for a fragment's poses with the learned potential PET-MAD (70 atoms): 134 s on 16 vCPUs (AMD EPYC).", "a search for a fragment's poses among spectators with the learned potential PET-MAD (80 atoms): 564 s on 16 vCPUs (AMD EPYC).", "r²SCAN+rVV10 single point on a slab in our DFT code, with a search for lower electronic states, 2 runs (74 to 80 atoms): 116 to 161 s each on 16 vCPUs (AMD EPYC).", "optB88-vdW single point on a slab in our DFT code, with a search for lower electronic states, 2 runs (74 to 80 atoms): 38 to 93 s each on 16 vCPUs (AMD EPYC).", "RPBE single point on a slab in our DFT code, with a search for lower electronic states, 2 runs (74 to 80 atoms): 33 to 43 s each on 16 vCPUs (AMD EPYC).", "rev-vdW-DF2 force constants of an adsorbate by finite differences in our DFT code (80 atoms): 730 s on 16 vCPUs (AMD EPYC)."]}